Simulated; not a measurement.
{"formula": "Sc2AgZn16", "space_group": "R3m", "property": "relaxed structure and formation energy", "method": {"name": "r²SCAN", "program": "dft", "known_error": "On alloys and other crystals with few anions or none in our tests, it missed measured formation enthalpies by 0.05 eV per atom and volumes by 1.5% on average. Its competing phases and elements may have used any of our builds. Put on one zero, their energies agreed within 0.13 meV per atom in nine of ten, but about one magnetic run in fifty ended in another state."}, "notes": ["A learned potential took the relaxation's first steps, and DFT finished it. No distortion of lower symmetry was looked for, except any that an order of spins or orbitals brings, so the crystal may be unstable against one.", "The hull is built from a list of measured and predicted phases of these elements, in the same method. Most of those were relaxed by a learned potential and then loosely by DFT, which in a few left the potential's cell as it was.", "In our tests the cohesive energies of 22 transition metals missed by 0.4 eV per atom on average, and a compound carries its elements' errors in proportion.", "The states at the Fermi level are averaged over about 0.1 eV.", "A label such as Sc1 counts that element's sites, in the structure's order.", "The formation energy is relative to hcp Sc (ferromagnetic in r²SCAN, unlike the real metal; the moments lower that metal by about 40 meV per Sc atom), fcc Ag and hcp Zn.", "Our list of phases has no other structure of this formula, so none was compared."], "values": {"formation_energy_eV_per_atom": -0.206, "energy_above_hull_meV_per_atom": 2, "cohesive_energy_eV_per_atom": 2.02, "band_gap_eV": 0.0, "states_at_fermi_level_per_eV_per_atom": 0.29, "unenhanced_sommerfeld_coefficient_mJ_per_K2_per_mol_of_atoms": 0.69, "density_g_per_cm3": 7.22, "volume_Å3_per_atom": 15.05, "magnetic_order": "none", "dimensions_of_bonding": 3, "is_polar": true, "nearest_neighbours_Å": {"Zn–Zn": 2.47, "Ag–Zn": 2.66, "Sc–Zn": 2.93}, "neighbours": {"Sc1": "19 Zn at 2.93 to 3.35 Å", "Sc2": "18 Zn at 3.06 to 3.37 Å and 1 Ag at 3.08 Å", "Ag": "13 Zn at 2.66 to 2.94 Å and 1 Sc at 3.08 Å", "Zn1": "12 Zn (3 at 2.62, 3 at 2.78 and 6 at 3.00 Å), 1 Ag at 2.66 Å and 1 Sc at 2.93 Å", "Zn2": "8 Zn at 2.47 to 2.70 Å, 1 Ag at 2.82 Å and 3 Sc (1 at 3.12, 1 at 3.30 and 1 at 3.35 Å) [distorted icosahedron]", "Zn3": "9 Zn at 2.53 to 2.62 Å, 1 Ag at 2.70 Å and 2 Sc at 3.32 and 3.37 Å [icosahedron]", "Zn4": "9 Zn at 2.47 to 2.78 Å and 3 Sc (1 at 3.10, 1 at 3.29 and 1 at 3.35 Å) [distorted icosahedron]", "Zn5": "9 Zn at 2.53 to 3.00 Å, 1 Ag at 2.94 Å and 2 Sc at 3.06 and 3.07 Å"}, "lowest_mixture_of_other_formulas": [{"formula": "Sc2Zn17", "space_group": "R-3m", "share_of_atoms": 0.735, "formation_energy_eV_per_atom": -0.212, "structure_is_by_analogy": true}, {"formula": "Sc3Zn17", "space_group": "Im-3", "share_of_atoms": 0.186, "formation_energy_eV_per_atom": -0.263, "structure_is_from": "the Materials Project"}, {"formula": "Ag2Zn", "space_group": "P-62m", "share_of_atoms": 0.079, "formation_energy_eV_per_atom": -0.038, "structure_is_from": "Alexandria"}], "energy_above_that_mixture_meV_per_atom": 2}, "structure": {"cell": {"a": 8.768, "c": 12.888}, "sites": [["Sc", "3a", 0, 0, 0], ["Sc", "3a", 0, 0, 0.3268], ["Ag", "3a", 0, 0, 0.5659], ["Zn", "3a", 0, 0, 0.7726], ["Zn", "9b", 0.1614, 0.8386, 0.1495], ["Zn", "9b", 0.168, 0.832, 0.4976], ["Zn", "9b", 0.1726, 0.8274, 0.8451], ["Zn", "18c", 0.0311, 0.364, 0.3307]], "relaxed_in": "r²SCAN", "before_relaxation": {"source": "a calculated one from the Alexandria database", "space_group": "R3m", "cell": {"a": 8.884, "c": 13.09}, "sites": [["Sc", "3a", 0, 0, 0], ["Sc", "3a", 0, 0, 0.3284], ["Ag", "3a", 0, 0, 0.5659], ["Zn", "3a", 0, 0, 0.7735], ["Zn", "9b", 0.1613, 0.8387, 0.1488], ["Zn", "9b", 0.1681, 0.8319, 0.4981], ["Zn", "9b", 0.1738, 0.8262, 0.8467], ["Zn", "18c", 0.0305, 0.3634, 0.3311]]}}, "notes_on_the_results": {"notes": ["The relaxed crystal is itself among the listed phases, one from Alexandria.", "No lower state came from starting with parallel or opposed spins."]}, "run_times": {"relaxation_and_ground_state": ["The learned potential PET-MAD, first guess at the structure, which DFT may not use (19 atoms): 15 s on 4 vCPUs (Intel Xeon).", "r²SCAN single point, 3 runs (19 atoms): from 19 s (112 k-points, light settings) to 28 s (50 k-points, spin-polarised) on 4 vCPUs (AMD EPYC), summing to 67 s.", "r²SCAN single point, 9 runs: from 10 s (19 atoms, 112 k-points, spin-polarised, light settings) to 56 s (38 atoms, 64 k-points, spin-polarised, light settings) on 16 vCPUs (AMD EPYC), summing to 4.0 min.", "r²SCAN relaxation (19 atoms, 175 k-points, 4 steps): 17 s on 16 vCPUs (AMD EPYC).", "r²SCAN single point with band energies (19 atoms, 175 k-points, bands at 98 k-points): 28 s on 16 vCPUs (AMD EPYC).", "Together these used 81 vCPU-minutes."]}}